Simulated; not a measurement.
{"formula": "Ag8Zn2Sn", "space_group": "P2/m", "property": "relaxed structure and formation energy", "method": {"name": "r²SCAN", "program": "dft", "known_error": "On alloys and other crystals with few anions or none in our tests, it missed measured formation enthalpies by 0.05 eV per atom and volumes by 1.5% on average. Its competing phases and elements may have used any of our builds. Put on one zero, their energies agreed within 0.13 meV per atom in nine of ten, but about one magnetic run in fifty ended in another state."}, "notes": ["A learned potential took the relaxation's first steps, and DFT finished it. No distortion of lower symmetry was looked for, except any that an order of spins or orbitals brings, so the crystal may be unstable against one.", "The values with spin–orbit coupling rest on a further run, with no atom moved. All the others leave it out.", "The hull is built from a list of measured and predicted phases of these elements, in the same method. Most of those were relaxed by a learned potential and then loosely by DFT, which in a few left the potential's cell as it was.", "In our tests the cohesive energies of 22 transition metals missed by 0.4 eV per atom on average, and a compound carries its elements' errors in proportion.", "The states at the Fermi level are averaged over about 0.1 eV.", "A label such as Ag1 counts that element's sites, in the structure's order.", "The formation energy is relative to fcc Ag, hcp Zn and grey Sn.", "Our list of phases has no other structure of this formula, so none was compared.", "r²SCAN puts grey tin, the reference for Sn, about 0.1 eV per atom too far below white tin, the metal (against the real difference in Mehl et al., arXiv:2010.07168). So a metal's formation energy can be about 0.1 eV too high for each Sn atom, as our fit to measured intermetallics also finds, with a wide scatter. That changes its energy above the hull only where elemental Sn is a competing phase."], "values": {"formation_energy_eV_per_atom": 0.056, "energy_above_hull_meV_per_atom": 76, "cohesive_energy_eV_per_atom": 2.6, "band_gap_eV": 0.0, "states_at_fermi_level_per_eV_per_atom": 0.27, "unenhanced_sommerfeld_coefficient_mJ_per_K2_per_mol_of_atoms": 0.64, "density_g_per_cm3": 9.3, "volume_Å3_per_atom": 18.06, "magnetic_order": "none", "formation_energy_with_spin_orbit_eV_per_atom": 0.056, "band_gap_with_spin_orbit_eV": 0.0, "states_at_fermi_level_with_spin_orbit_per_eV_per_atom": 0.27, "dimensions_of_bonding": 3, "is_polar": false, "nearest_neighbours_Å": {"Ag–Zn": 2.65, "Ag–Sn": 2.82}, "neighbours": {"Ag1": "2 Zn at 2.69 and 2.76 Å, 7 Ag at 2.77 to 2.98 Å and 2 Sn at 2.90 Å", "Ag2": "1 Zn at 2.65 Å, 8 Ag at 2.82 to 3.10 Å and 2 Sn at 3.19 Å", "Ag3": "2 Zn at 2.74 Å, 7 Ag at 2.77 to 3.02 Å and 1 Sn at 3.12 Å", "Ag4": "2 Zn at 2.69 Å, 8 Ag at 2.79 to 3.10 Å and 1 Sn at 2.82 Å", "Zn": "7 Ag at 2.65 to 2.76 Å and 2 Zn at 2.80 and 3.01 Å", "Sn": "12 Ag at 2.82 to 3.19 Å"}, "lowest_mixture_of_other_formulas": [{"formula": "Ag2Zn", "space_group": "P-62m", "share_of_atoms": 0.545, "formation_energy_eV_per_atom": -0.038, "structure_is_from": "Alexandria"}, {"formula": "Ag", "share_of_atoms": 0.364}, {"formula": "Sn", "share_of_atoms": 0.091}], "energy_above_that_mixture_meV_per_atom": 76}, "structure": {"cell": {"a": 5.704, "b": 4.57, "c": 8.049, "beta": 108.81}, "sites": [["Ag", "2m", 0.0503, 0, 0.792], ["Ag", "2m", 0.4053, 0, 0.1415], ["Ag", "2n", 0.2763, 0.5, 0.7233], ["Ag", "2n", 0.2796, 0.5, 0.3593], ["Zn", "2m", 0.2752, 0, 0.5352], ["Sn", "1b", 0, 0.5, 0]], "relaxed_in": "r²SCAN", "before_relaxation": {"source": "a calculated one from the Alexandria database", "space_group": "P2/m", "cell": {"a": 5.769, "b": 4.646, "c": 8.069, "beta": 108.21}, "sites": [["Ag", "2m", 0.0505, 0, 0.7975], ["Ag", "2m", 0.4115, 0, 0.1456], ["Ag", "2n", 0.2665, 0.5, 0.718], ["Ag", "2n", 0.283, 0.5, 0.3561], ["Zn", "2m", 0.2719, 0, 0.5302], ["Sn", "1b", 0, 0.5, 0]]}}, "notes_on_the_results": {"notes": ["No lower state came from starting with parallel spins."]}, "run_times": {"relaxation_and_ground_state": ["The learned potential PET-MAD, first guess at the structure, which DFT may not use (11 atoms): 11 s on 4 vCPUs (Intel Xeon).", "r²SCAN single point, 2 runs (11 atoms): 26 s (180 k-points, light settings) and 29 s (48 k-points, spin-polarised) on 4 vCPUs (Intel Xeon).", "r²SCAN single point, 3 runs (11 atoms): from 10 s (180 k-points, spin-polarised, light settings) to 22 s (480 k-points) on 16 vCPUs (Intel Xeon), summing to 44 s.", "r²SCAN relaxation, 2 runs (11 atoms): 18 s (210 k-points, 5 steps) and 40 s (480 k-points, 6 steps) on 16 vCPUs (Intel Xeon).", "r²SCAN single point with band energies (11 atoms, 240 k-points, bands at 335 k-points): 32 s on 16 vCPUs (Intel Xeon).", "r²SCAN single point with density of states (11 atoms, 96 k-points, 768-point k-mesh for the density of states): 23 s on 16 vCPUs (Intel Xeon).", "r²SCAN+SOC single point with density of states (11 atoms, 96 k-points, 768-point k-mesh for the density of states): 82 s on 16 vCPUs (Intel Xeon).", "Together these used 68 vCPU-minutes."]}}